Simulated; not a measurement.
{"formula": "P2Se7", "space_group": "P-1", "property": "band gap under pressure", "method": {"name": "r²SCAN+rVV10, from cells of slightly less and more volume with the shape and atoms relaxed, at 0 K", "program": "dft", "known_error": "In our tests of r²SCAN on nine mostly stiff crystals without moments, the gap's dE/d ln V was on average 1.0 eV from the measured one and its dE/dP 7 meV per GPa, though a soft crystal's error per GPa can be many times that."}, "notes": ["Its molecules, chains or layers are only weakly bound to one another, so the modulus, and any slope per GPa, is rough.", "The remaining notes are on the crystal's structure and ground state.", "The gap in r²SCAN+rVV10 is typically 20 to 30% too narrow, by our tests."], "values": {"gap_slope_with_pressure_meV_per_GPa": -208, "gap_slope_with_log_volume_eV": 2.66, "least_direct_gap_slope_with_log_volume_eV": 2.63, "hydrostatic_bulk_modulus_GPa": 12.8}, "structure": {"cell": {"a": 6.372, "b": 6.687, "c": 11.609, "alpha": 83.8, "beta": 92.15, "gamma": 85.25}, "sites": [["P", "2i", 0.0542, 0.177, 0.0683], ["P", "2i", 0.3693, 0.2041, 0.5078], ["Se", "2i", 0.1386, 0.7534, 0.7796], ["Se", "2i", 0.1605, 0.8369, 0.0933], ["Se", "2i", 0.2439, 0.2694, 0.6802], ["Se", "2i", 0.2646, 0.4512, 0.386], ["Se", "2i", 0.2746, 0.8939, 0.4672], ["Se", "2i", 0.2934, 0.3773, 0.0524], ["Se", "2i", 0.3942, 0.9811, 0.7973]], "relaxed_in": "r²SCAN+rVV10", "starting_structure": "a guess, made by putting other elements into another crystal's structure, and relaxing or resizing it with learned potentials"}, "ground_state": {"method": "r²SCAN+rVV10", "program": "dft", "energy_above_hull_meV_per_atom": 0, "band_gap_eV": 1.22, "magnetic_order": "none"}, "notes_on_the_results": {"notes": ["With 2% less and more volume (steps of 0.02 in ln V), and the shape and atoms relaxed, the pressure changes by +0.27 and −0.24 GPa, which is a bulk modulus of 12.8 GPa. Each 1% of volume changes a by 0.26%, b by 0.06% and c by 0.67%, and the angles too.", "The r²SCAN+rVV10 gap changes by −55 meV when squeezed and by +52 meV when stretched, so dE/d ln V is 2.66 eV and dE/dP is −208.3 meV per GPa.", "The least direct gap changes by −54 meV when squeezed and by +52 meV when stretched, so its dE/d ln V is 2.63 eV and its dE/dP is −206.0 meV per GPa."]}, "run_times": {"this_property": ["r²SCAN+rVV10 relaxation in a fixed cell, 11 runs (18 atoms, 90 k-points): from 44 s (4 steps) to 3.1 min (7 steps) on 16 vCPUs, summing to 19 min.", "r²SCAN+rVV10 single point with band energies, 3 runs (18 atoms): from 25 s (24 k-points, bands at 60 k-points) to 32 s (24 k-points, bands at 64 k-points) on 16 vCPUs (Intel Xeon), summing to 88 s.", "Together these used 5.3 vCPU-hours."]}}